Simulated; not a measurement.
{"formula": "Sc4MgC2S", "space_group": "P-6m2", "property": "orbital make-up of the electronic states", "method": {"name": "r²SCAN, with Löwdin's projections of the states", "program": "our DFT code", "known_error": "In our tests on 61 crystals, our DFT code and VASP agreed within 0.05 eV on a centre and 1 point on a share nine times in ten, but another choice of orbitals often changes a share by 10 to 60% of itself, and typically moves a centre by 0.1 eV, or by 0.3 for an early metal's d and 0.7 for a metal's p."}, "notes": ["Our DFT code projects the states on free atoms' orbitals, made orthogonal by Löwdin's method, and our own script averages over energy, so counts and shares are approximate.", "A shell's centre is the mean energy of the middle 80% of its filled states, over all its element's atoms, and its marks are the means around their 10% and 90% points. Its count includes its share of the bonds, so a formally empty shell has one too.", "Energies are from the Fermi level, and states are counted down to −17 eV. A shell may have gaps between its marks, so its centre is a mean and needn't be a level. Weight in a distant band can pull a mark far out, and the centre too.", "Densities of states are of both spins, and are converged to about 5%, except beside narrow peaks and in dips. Those at the Fermi level are averaged over about 0.1 eV, so beside a steep edge they take in its tail.", "The rest of the states lies in shells that aren't named, such as most elements' outer s, or in no orbital, as between the atoms. Most metals' empty p shells aren't projected on, so their neighbours' counts and shares take in part of that weight.", "The d shell of Sc is wide enough to take in part of the neighbours' states, so its weight in the filled states and at the Fermi level can be too high."], "caution": "The crystal's structure or ground state is in some doubt; see the notes after the results.", "structure": {"cell": {"a": 3.394, "c": 14.081}, "sites": [["Sc", "2g", 0, 0, 0.3753], ["Sc", "2h", "1/3", "2/3", 0.2027], ["Mg", "1a", 0, 0, 0], ["C", "2i", "2/3", "1/3", 0.2856], ["S", "1d", "1/3", "2/3", 0.5]], "relaxed_in": "r²SCAN", "starting_structure": "a calculated one from the Open Quantum Materials Database"}, "values": {"filled_shells": {"Sc 3d": {"electrons_per_atom": 1.7, "centre_eV": -2.61, "lower_mark_eV": null, "upper_mark_eV": -0.5}, "C 2p": {"electrons_per_atom": 3.6, "centre_eV": -2.25, "lower_mark_eV": -3.4, "upper_mark_eV": -1.5}, "S 3p": {"electrons_per_atom": 4.8, "centre_eV": -4.32, "lower_mark_eV": -5.8, "upper_mark_eV": -2.5}}, "states_at_the_fermi_level_per_eV_per_atom": 0.31, "mean_states_per_eV_per_atom_in_ranges_from_the_fermi_level": {"−1.5 to 0 eV": 0.28, "−0.3 to 0 eV": 0.34, "0 to 0.3 eV": 0.4, "0 to 1.5 eV": 0.46}, "shares_at_the_fermi_level_percent": {"Sc 3d": 66, "C 2p": 3, "S 3p": 1, "the rest": 30}, "states_at_the_fermi_level_per_eV_per_atom_of_its_element": {"Sc 3d": 0.41, "C 2p": 0.041, "S 3p": 0.019}}, "ground_state": {"method": "r²SCAN", "program": "our DFT code", "energy_above_hull_meV_per_atom": 23, "magnetic_order": "ferromagnetic", "kind_of_order_is_decided_in_this_method": false}, "notes_on_the_results": {"notes": ["Part of Sc 3d lies far down, among the s bands, which pull its lower mark down to −7.9 eV, so that isn't given as a value.", "Within 1.5 eV of the Fermi level the density of states, per eV and atom and averaged over about 0.1 eV, is highest (0.74) at the lower end of that range. Within 1.5 eV of the Fermi level it is lowest (0.16) at −0.85 eV.", "The remaining notes are on the crystal's structure and ground state.", "The magnetic order is undecided, since no order with opposed spins was tried. DFT often gives a metal weak moments that the real one lacks, so this one's may not be real."]}, "run_times": {"this_property": ["Our DFT code, r²SCAN single point with density of states (8 atoms, 432 k-points, 2,420-point k-mesh for the density of states, spin-polarised): 29 s on 16 vCPUs (AMD EPYC)."]}}